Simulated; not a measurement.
{"formula": "HfTa8Nb2", "space_group": "C2/m", "property": "relaxed structure and formation energy", "method": {"name": "r²SCAN", "program": "dft", "known_error": "On alloys and other crystals with few anions or none in our tests, it missed measured formation enthalpies by 0.05 eV per atom and volumes by 1.5% on average. Its competing phases and elements may have used any of our builds. Put on one zero, their energies agreed within 0.13 meV per atom in nine of ten, but about one magnetic run in fifty ended in another state."}, "notes": ["A learned potential took the relaxation's first steps, and DFT finished it. No distortion of lower symmetry was looked for, except any that an order of spins or orbitals brings, so the crystal may be unstable against one.", "The values with spin–orbit coupling rest on a further run, with no atom moved. All the others leave it out.", "The hull is built from a list of measured and predicted phases of these elements, in the same method. Most of those were relaxed by a learned potential and then loosely by DFT, which in a few left the potential's cell as it was.", "In our tests the cohesive energies of 22 transition metals missed by 0.4 eV per atom on average, and a compound carries its elements' errors in proportion.", "The states at the Fermi level are averaged over about 0.1 eV.", "A label such as Ta1 counts that element's sites, in the structure's order.", "The formation energy is relative to hcp Hf, bcc Ta and bcc Nb.", "Our list of phases has no other structure of this formula, so none was compared."], "structure": {"cell": {"a": 16.976, "b": 3.317, "c": 7.447, "beta": 105.27}, "sites": [["Hf", "2a", 0, 0, 0], ["Ta", "4i", 0.0916, 0, 0.451], ["Ta", "4i", 0.1821, 0, 0.9071], ["Ta", "4i", 0.3574, 0, 0.815], ["Ta", "4i", 0.4537, 0, 0.2854], ["Nb", "4i", 0.2738, 0, 0.3649]], "relaxed_in": "r²SCAN", "before_relaxation": {"source": "a calculated one from the Alexandria database", "space_group": "C2/m", "cell": {"a": 16.939, "b": 3.333, "c": 7.502, "beta": 105.01}, "sites": [["Hf", "2a", 0, 0, 0], ["Ta", "4i", 0.0915, 0, 0.4519], ["Ta", "4i", 0.1819, 0, 0.9082], ["Ta", "4i", 0.3574, 0, 0.8143], ["Ta", "4i", 0.4544, 0, 0.2849], ["Nb", "4i", 0.2738, 0, 0.3641]]}}, "values": {"formation_energy_eV_per_atom": 0.039, "energy_above_hull_meV_per_atom": 46, "cohesive_energy_eV_per_atom": 7.5, "band_gap_eV": 0.0, "states_at_fermi_level_per_eV_per_atom": 1.34, "unenhanced_sommerfeld_coefficient_mJ_per_K2_per_mol_of_atoms": 3.15, "density_g_per_cm3": 14.87, "volume_Å3_per_atom": 18.39, "magnetic_order": "none", "formation_energy_with_spin_orbit_eV_per_atom": 0.038, "band_gap_with_spin_orbit_eV": 0.0, "states_at_fermi_level_with_spin_orbit_per_eV_per_atom": 1.35, "dimensions_of_bonding": 3, "is_polar": false, "nearest_neighbours_Å": {"Ta–Nb": 2.82, "Ta–Ta": 2.83, "Hf–Ta": 2.96}, "neighbours": {"Hf": "12 Ta (8 at 2.96, 2 at 3.31 and 2 at 3.34 Å) and 2 Hf at 3.32 Å", "Ta1": "10 Ta (6 at 2.83 to 2.89 and 4 at 3.32 to 3.38 Å), 3 Nb (2 at 2.86 and 1 at 3.32 Å) and 1 Hf at 3.31 Å", "Ta2": "3 Nb (2 at 2.87 and 1 at 3.35 Å), 10 Ta at 2.87 to 3.34 Å and 1 Hf at 3.34 Å", "Ta3": "3 Nb (2 at 2.82 and 1 at 3.28 Å), 9 Ta at 2.87 to 3.48 Å and 2 Hf at 2.96 Å", "Ta4": "11 Ta at 2.83 to 3.48 Å, 2 Hf at 2.96 Å and 1 Nb at 3.26 Å", "Nb": "10 Ta (6 at 2.82 to 2.87 and 4 at 3.26 to 3.35 Å) and 4 Nb (2 at 2.88 and 2 at 3.32 Å)"}, "lowest_mixture_of_other_formulas": [{"formula": "Ta", "space_group": "P-42_1m", "share_of_atoms": 0.606, "formation_energy_eV_per_atom": -0.01, "lies_below_the_elements_reference": true, "structure_is_from": "the Materials Project"}, {"formula": "Ta2Nb3", "space_group": "C2/m", "share_of_atoms": 0.303, "formation_energy_eV_per_atom": -0.005, "structure_is_by_analogy": true}, {"formula": "Hf", "share_of_atoms": 0.091}], "energy_above_that_mixture_meV_per_atom": 46}, "notes_on_the_results": {"notes": ["No lower state came from starting with parallel or opposed spins."]}, "run_times": {"relaxation_and_ground_state": ["The learned potential PET-MAD, first guess at the structure, which DFT may not use (11 atoms): 11 s on 4 vCPUs (Intel Xeon).", "r²SCAN single point, 2 runs (11 atoms): 18 s (60 k-points, spin-polarised) and 18 s (192 k-points, light settings) on 4 vCPUs (AMD EPYC).", "r²SCAN single point, 22 runs (11 atoms): from 11 s to 18 s (both of those: 192 k-points, spin-polarised, light settings) on 16 vCPUs (AMD EPYC), summing to 5.0 min.", "r²SCAN relaxation, 2 runs (11 atoms, 5 steps): 15 s (225 k-points) and 32 s (450 k-points) on 16 vCPUs (AMD EPYC).", "r²SCAN single point with band energies (11 atoms, 240 k-points, bands at 386 k-points): 24 s on 16 vCPUs (AMD EPYC).", "r²SCAN single point with density of states (11 atoms, 96 k-points, 768-point k-mesh for the density of states): 16 s on 16 vCPUs (AMD EPYC).", "r²SCAN+SOC single point with density of states (11 atoms, 96 k-points, 768-point k-mesh for the density of states): 53 s on 16 vCPUs (AMD EPYC).", "Together these used 2.0 vCPU-hours."]}}